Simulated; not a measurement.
{"material": "amorphous SiO₂/largely crystalline HfO₂ with an oxide layer of 50% P and 50% U", "family": "dipole layers between amorphous silica and largely crystalline hafnia", "design": {"dopant": "U", "codopant": "P", "share": 50}, "added_cations_1e14_per_cm2": {"P": 3.63, "U": 3.63}, "method": "Learned potentials made this structure. NEP89 quenched the two films, and PET-MAD relaxed them, and then, with every mass set to 25 u, melted the middle of the stack at 5000 K, held it at 3200 K for 4.5 ps, cooled it to 1400 K in 9 ps and then to 100 K, and relaxed it. r²SCAN at 500 eV (PAW, Γ point, dipole correction) then relaxed it for up to 12 steps, towards 0.12 eV/Å. Atoms tagged 0 stayed where the potentials put them, and those tagged 2 moved as one body. The undoped stacks' and crystalline oxides' values were calculated beforehand in the DFT code, with the same PAW files. A threshold shift is the vacuum step of a blank, which is the same stack with a layer of HfO₂, less this stack's. In trials with P alone, no chain of bonds joined the silica to the hafnia in 3 of 16 cells. The shift of such a cell is that of two separate faces with the oxide between them, and not of a bonded gate stack.", "check_against_measurements": "This method missed its check: for six elements, differences between mean shifts were 0.32 V off, where 0.25 was allowed and predicting no change gives 0.44. That supports a large change's direction, and not its size. The other quantities are unchecked. No measured shift was compared for P. No measured shift was compared for U.", "limits": "There is no silicon channel, gate metal or fixed charge, and the layer was put at the interface by hand. The potentials have no explicit long-range electrostatics. PET-MAD's energies favour large dipoles more than r²SCAN's do, so it probably exaggerates differences between layers. The slab's free faces can set its gap. The melt's height is fixed by an assumed volume for each oxide, which the added thickness mostly repeats.", "note": "This is one small glass. Its step scatters from glass to glass by 0.6 to 1.2 V, depending on the layer, so only the mean of many is a prediction. A state's shares are as the DFT code divides it among the atoms, and another division would give other shares.", "zero_of_the_shifts": "The blank only adds HfO₂ to HfO₂, which should shift nothing, yet its vacuum step lies 0.26 ± 0.05 V from that of the stack with no layer, for an unknown cause. So the zero of these shifts is unsure by about that much, and those from the blank were mostly more negative than the measured ones.", "threshold_shift_of_all_cells_V": {"mean": -0.467, "standard_error": 0.073, "cells": 119, "mean_from_the_stack_with_no_layer": -0.19}, "r2SCAN": {"vacuum_step_hafnia_less_silica_eV": -0.896, "slab_gap_eV": 1.648, "highest_filled_state_shares": {"O": 0.91, "Si": 0.0, "Hf": 0.0, "U": 0.03, "P": 0.05}, "lowest_empty_state_shares": {"O": 0.13, "Si": 0.0, "Hf": 0.01, "U": 0.87, "P": 0.0}, "threshold_shift_V": -1.049, "largest_force_left_eV_per_angstrom": 0.095, "dopants": {"P": {"effective_coordination_number": 3.89, "oxygen_bond_angstrom": 1.539, "share_of_its_oxygens_on_Si": 0.0, "share_of_its_oxygens_on_Hf": 0.73}, "U": {"effective_coordination_number": 3.41, "oxygen_bond_angstrom": 1.913, "share_of_its_oxygens_on_Si": 0.0, "share_of_its_oxygens_on_Hf": 0.54}}, "Si_O_Si_bridges": 47, "oxygens_on_one_Si": 2, "O_O_bonds": 0}, "structure_from_the_learned_potentials": {"cell_angstrom": [10.5, 10.5, 31.0], "elements": "O O O O O Si Si O Si Si Si Si O O O O O O Si O O O Si O Si Si O Si Si O O O O O O Si O O O O Si O O O O Si Si Si O O O Si Si Si O O O O O O O Si O O O Si O O Si Si O O Hf Hf O Hf Hf O Hf O O O O O Hf O O O O Hf O O Hf Hf Hf Hf Hf O Hf O O Hf Hf O O O O O O O O Hf O O Hf O Hf O O O O O Hf O O Hf O O O O O Hf O O O O Hf O Hf O O O Hf O O O O O U O O U O U P O O P O P O O O O O O O O O P U O O O", "tags": "111000101010110100111100010011000101110011101011010100111101110001110000212121122211121111122121111122212111222222222221211111122122211121121222111111111111111111111111111111", "positions_angstrom": [[7.439, 0.636, 10.159], [1.302, 7.883, 10.027], [7.224, 2.352, 15.954], [3.056, 2.138, 5.583], [9.836, 2.84, 7.876], [6.588, 8.017, 8.833], [9.605, 6.899, 12.557], [6.633, 6.939, 7.628], [2.822, 8.236, 9.628], [5.746, 5.693, 7.141], [5.948, 3.604, 11.599], [9.728, 3.36, 6.322], [9.409, 9.541, 10.65], [4.778, 3.896, 12.67], [7.892, 8.933, 8.678], [2.659, 0.596, 11.445], [4.562, 0.267, 6.75], [6.863, 2.815, 7.816], [6.665, 6.616, 11.764], [1.183, 2.695, 12.319], [5.425, 2.961, 10.192], [6.634, 7.432, 10.352], [1.737, 2.535, 6.417], [1.404, 1.349, 7.493], [3.181, 6.99, 6.996], [0.746, 6.36, 10.231], [0.522, 5.616, 8.825], [4.098, 9.515, 7.617], [9.499, 9.853, 12.218], [3.826, 9.435, 13.192], [2.936, 9.624, 8.769], [5.341, 8.984, 8.506], [10.031, 4.957, 6.447], [0.188, 0.411, 12.427], [1.696, 6.51, 6.595], [1.195, 1.347, 11.492], [3.757, 8.193, 10.928], [2.839, 6.971, 13.137], [3.284, 7.019, 8.631], [5.412, 4.876, 8.502], [3.892, 0.426, 12.51], [0.603, 1.543, 9.989], [6.59, 5.05, 11.357], [1.871, 3.975, 7.185], [6.978, 2.447, 12.126], [6.883, 3.196, 6.221], [1.856, 5.709, 12.87], [3.782, 3.324, 13.823], [3.531, 8.483, 6.494], [2.477, 4.401, 13.701], [0.426, 2.668, 5.461], [3.965, 7.952, 12.516], [5.512, 3.273, 8.616], [0.095, 1.511, 8.448], [9.83, 6.561, 10.98], [7.992, 6.698, 12.72], [1.757, 5.544, 11.236], [0.285, 6.014, 13.312], [6.562, 4.777, 6.092], [3.716, 1.711, 13.499], [0.636, 6.751, 16.14], [8.539, 10.155, 9.445], [9.449, 0.382, 8.351], [4.343, 6.039, 6.416], [8.344, 2.953, 5.613], [6.922, 0.885, 11.677], [8.015, 0.052, 12.657], [5.425, 7.204, 12.672], [0.892, 5.282, 7.287], [4.426, 1.811, 6.374], [4.299, 2.592, 7.797], [5.72, 2.302, 5.526], [7.355, 1.9, 25.109], [3.843, 3.432, 21.358], [2.102, 0.756, 25.528], [2.266, 0.968, 19.187], [3.854, 1.907, 25.108], [5.651, 4.33, 21.907], [9.041, 0.571, 20.277], [2.099, 6.01, 25.536], [0.351, 3.16, 23.53], [9.102, 8.45, 25.478], [0.61, 6.766, 20.328], [5.655, 9.613, 21.846], [5.193, 1.828, 16.52], [5.606, 0.756, 25.532], [9.719, 8.341, 17.583], [7.518, 1.859, 19.613], [0.36, 1.383, 20.036], [7.298, 3.184, 21.297], [9.003, 1.967, 21.701], [0.349, 5.685, 23.722], [3.849, 7.16, 25.106], [0.451, 2.946, 21.442], [9.102, 9.818, 24.0], [9.381, 5.824, 20.091], [7.402, 8.282, 21.297], [9.276, 4.425, 21.743], [0.217, 8.268, 21.445], [4.479, 3.417, 15.307], [9.099, 6.008, 25.539], [0.351, 1.903, 25.109], [5.603, 9.821, 24.003], [9.504, 2.749, 17.832], [5.601, 6.012, 25.536], [7.378, 9.797, 19.871], [9.811, 8.47, 12.975], [2.053, 4.255, 22.005], [7.354, 0.435, 23.711], [5.601, 3.198, 25.483], [9.102, 3.195, 25.492], [2.101, 9.824, 24.0], [2.098, 8.451, 25.472], [0.351, 8.411, 23.519], [7.352, 7.157, 25.108], [0.351, 0.438, 23.714], [9.101, 4.567, 24.017], [7.361, 3.158, 23.53], [5.598, 8.452, 25.478], [7.726, 4.435, 19.723], [3.852, 8.412, 23.52], [5.869, 3.409, 17.783], [7.55, 8.704, 17.909], [2.481, 1.98, 20.96], [2.001, 9.292, 21.876], [5.615, 0.471, 19.513], [10.386, 9.375, 19.76], [7.356, 8.407, 23.522], [3.851, 5.684, 23.723], [3.742, 10.251, 20.052], [3.855, 0.438, 23.716], [5.602, 4.572, 24.014], [2.103, 3.197, 25.484], [3.935, 6.306, 15.996], [8.989, 7.1, 21.73], [1.72, 2.153, 15.189], [0.35, 7.159, 25.106], [5.386, 2.051, 20.808], [3.86, 8.762, 21.387], [9.1, 0.751, 25.53], [9.062, 9.671, 21.858], [7.354, 5.684, 23.722], [2.099, 4.57, 24.012], [3.853, 3.16, 23.527], [7.307, 5.009, 16.305], [8.017, 7.361, 19.448], [1.922, 2.714, 18.18], [0.034, 4.312, 15.97], [5.573, 5.709, 16.322], [5.74, 0.493, 15.065], [1.659, 5.167, 17.755], [7.741, 0.444, 15.315], [9.655, 5.525, 17.957], [0.281, 2.829, 14.37], [5.013, 7.166, 19.482], [3.172, 4.331, 19.585], [5.516, 8.499, 18.851], [0.287, 5.542, 16.876], [0.602, 4.15, 19.766], [10.341, 9.565, 18.185], [7.963, 9.136, 15.808], [3.543, 7.39, 19.917], [5.386, 0.415, 11.83], [6.487, 0.298, 17.571], [9.254, 3.352, 13.624], [9.175, 0.103, 18.088], [6.489, 7.43, 16.734], [9.575, 0.961, 15.162], [4.138, 1.25, 18.123], [1.862, 4.087, 18.843], [7.835, 3.353, 17.87], [1.223, 10.134, 17.873], [5.678, 7.129, 20.925], [5.264, 5.97, 18.619]]}, "structure_after_r2SCAN": {"cell_angstrom": [10.5, 10.5, 31.0], "elements": "O O O O O Si Si O Si Si Si Si O O O O O O Si O O O Si O Si Si O Si Si O O O O O O Si O O O O Si O O O O Si Si Si O O O Si Si Si O O O O O O O Si O O O Si O O Si Si O O Hf Hf O Hf Hf O Hf O O O O O Hf O O O O Hf O O Hf Hf Hf Hf Hf O Hf O O Hf Hf O O O O O O O O Hf O O Hf O Hf O O O O O Hf O O Hf O O O O O Hf O O O O Hf O Hf O O O Hf O O O O O U O O U O U P O O P O P O O O O O O O O O P U O O O", "tags": "111000101010110100111100010011000101110011101011010100111101110001110000212121122211121111122121111122212111222222222221211111122122211121121222111111111111111111111111111111", "positions_angstrom": [[7.39, 0.654, 10.131], [1.26, 7.918, 9.971], [7.127, 2.532, 15.985], [3.056, 2.138, 5.583], [9.836, 2.84, 7.876], [6.588, 8.017, 8.833], [9.539, 6.949, 12.531], [6.633, 6.939, 7.628], [2.796, 8.238, 9.613], [5.746, 5.693, 7.141], [5.859, 3.606, 11.592], [9.728, 3.36, 6.322], [9.378, 9.591, 10.651], [4.597, 3.888, 12.542], [7.892, 8.933, 8.678], [2.572, 0.554, 11.43], [4.562, 0.267, 6.75], [6.863, 2.815, 7.816], [6.602, 6.62, 11.761], [1.17, 2.725, 12.293], [5.412, 2.942, 10.176], [6.596, 7.428, 10.347], [1.737, 2.535, 6.417], [1.404, 1.349, 7.493], [3.181, 6.99, 6.996], [0.693, 6.408, 10.208], [0.522, 5.616, 8.825], [4.098, 9.515, 7.617], [9.432, 9.901, 12.217], [3.795, 9.449, 13.189], [2.936, 9.624, 8.769], [5.341, 8.984, 8.506], [10.031, 4.957, 6.447], [0.095, 0.488, 12.439], [1.696, 6.51, 6.595], [1.145, 1.363, 11.488], [3.71, 8.204, 10.923], [2.762, 7.019, 13.13], [3.284, 7.019, 8.631], [5.412, 4.876, 8.502], [3.818, 0.429, 12.486], [0.566, 1.568, 9.988], [6.529, 5.046, 11.391], [1.871, 3.975, 7.185], [6.867, 2.442, 12.153], [6.883, 3.196, 6.221], [1.777, 5.766, 12.829], [3.613, 3.344, 13.719], [3.531, 8.483, 6.494], [2.355, 4.462, 13.648], [0.426, 2.668, 5.461], [3.909, 7.972, 12.508], [5.512, 3.273, 8.616], [0.095, 1.511, 8.448], [9.774, 6.634, 10.944], [7.934, 6.737, 12.692], [1.713, 5.604, 11.201], [0.208, 6.04, 13.252], [6.562, 4.777, 6.092], [3.593, 1.719, 13.451], [0.008, 6.879, 15.839], [8.512, 10.177, 9.435], [9.449, 0.382, 8.351], [4.343, 6.039, 6.416], [8.344, 2.953, 5.613], [6.831, 0.899, 11.635], [7.927, 0.077, 12.629], [5.357, 7.203, 12.662], [0.892, 5.282, 7.287], [4.426, 1.811, 6.374], [4.299, 2.592, 7.797], [5.72, 2.302, 5.526], [6.95, 2.267, 24.909], [3.435, 3.806, 21.164], [1.697, 1.124, 25.328], [1.884, 1.295, 19.003], [3.449, 2.274, 24.908], [5.244, 4.697, 21.695], [8.642, 0.935, 20.029], [1.694, 6.377, 25.336], [-0.053, 3.527, 23.33], [8.697, 8.817, 25.278], [0.217, 7.127, 20.152], [5.24, 9.996, 21.594], [5.02, 2.041, 16.483], [5.202, 1.123, 25.332], [9.384, 8.564, 17.439], [7.062, 2.175, 19.374], [0.011, 1.671, 19.912], [6.832, 3.481, 21.102], [8.579, 2.336, 21.449], [-0.055, 6.052, 23.522], [3.445, 7.527, 24.906], [0.056, 3.29, 21.258], [8.698, 10.185, 23.799], [8.999, 6.169, 19.98], [7.01, 8.625, 21.118], [8.942, 4.794, 21.58], [-0.182, 8.642, 21.256], [4.314, 3.521, 15.174], [8.695, 6.375, 25.339], [-0.054, 2.27, 24.909], [5.198, 10.188, 23.803], [9.2, 2.916, 17.903], [5.197, 6.379, 25.335], [7.013, 10.113, 19.688], [9.75, 8.516, 12.96], [1.658, 4.613, 21.802], [6.95, 0.802, 23.511], [5.196, 3.566, 25.283], [8.698, 3.562, 25.291], [1.696, 10.191, 23.8], [1.694, 8.818, 25.272], [-0.054, 8.778, 23.319], [6.948, 7.524, 24.908], [-0.054, 0.805, 23.513], [8.697, 4.934, 23.816], [6.956, 3.525, 23.33], [5.193, 8.82, 25.278], [7.368, 4.749, 19.577], [3.448, 8.779, 23.32], [5.567, 3.739, 17.579], [7.115, 8.967, 17.735], [2.13, 2.341, 20.74], [1.603, 9.635, 21.676], [5.218, 0.746, 19.443], [9.944, 9.714, 19.564], [6.952, 8.774, 23.322], [3.446, 6.052, 23.523], [3.309, 10.543, 19.853], [3.45, 0.805, 23.516], [5.197, 4.94, 23.814], [1.699, 3.565, 25.283], [3.512, 6.371, 16.044], [8.604, 7.458, 21.57], [1.612, 2.309, 15.145], [-0.055, 7.526, 24.905], [5.008, 2.365, 20.717], [3.45, 9.067, 21.19], [8.696, 1.119, 25.329], [8.662, 10.044, 21.657], [6.949, 6.051, 23.522], [1.694, 4.938, 23.812], [3.449, 3.527, 23.326], [6.969, 5.295, 16.131], [7.597, 7.652, 19.303], [1.536, 3.043, 17.996], [-0.375, 4.384, 15.874], [5.189, 5.87, 16.289], [5.685, 0.778, 14.873], [1.196, 5.484, 17.545], [7.607, 0.677, 15.144], [9.19, 5.684, 17.773], [0.151, 2.885, 14.295], [4.632, 7.445, 19.368], [2.772, 4.702, 19.365], [5.125, 8.771, 18.728], [-0.187, 5.703, 16.668], [0.218, 4.479, 19.586], [9.947, 9.834, 17.987], [7.627, 9.354, 15.677], [3.147, 7.659, 19.747], [5.296, 0.421, 11.763], [6.05, 0.442, 17.427], [9.133, 3.311, 13.477], [8.762, 0.35, 17.81], [6.042, 7.662, 16.603], [9.481, 1.033, 15.064], [3.828, 1.625, 18.033], [1.464, 4.42, 18.646], [7.625, 3.743, 17.725], [0.824, 10.435, 17.706], [5.258, 7.469, 20.828], [4.943, 6.226, 18.559]]}, "run_times": ["melt and quench of 2 cells with the learned potential PET-MAD, 64 runs (174 atoms): 2,369 to 5,615 s each on 4 vCPUs (AMD EPYC, Intel Xeon).", "r²SCAN relaxation, 128 runs (174 atoms): 483 to 8,116 s each on 16 vCPUs (AMD EPYC, Intel Xeon).", "HSE06 single point, 4 runs (174 atoms): 619 to 844 s each on 16 vCPUs (AMD EPYC)."]}